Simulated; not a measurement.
{"formula": "Sc2FeNiC", "space_group": "P4/mmm", "property": "orbital make-up of the electronic states", "method": {"name": "r²SCAN, with Löwdin's projections of the states", "program": "our DFT code", "known_error": "In our tests on 61 crystals, our DFT code and VASP agreed within 0.05 eV on a centre and 1 point on a share nine times in ten, but another choice of orbitals often changes a share by 10 to 60% of itself, and typically moves a centre by 0.1 eV, or by 0.3 for an early metal's d and 0.7 for a metal's p."}, "notes": ["Our DFT code projects the states on free atoms' orbitals, made orthogonal by Löwdin's method, and our own script averages over energy, so counts and shares are approximate.", "A shell's centre is the mean energy of the middle 80% of its filled states, over all its element's atoms, and its marks are the means around their 10% and 90% points. Its count includes its share of the bonds, so a formally empty shell has one too.", "Energies are from the Fermi level, and states are counted down to −12 eV, or −17 for Sc 3d and C 2p. A shell may have gaps between its marks, so its centre is a mean and needn't be a level. Weight in a distant band can pull a mark far out, and the centre too.", "Densities of states are of both spins, and are converged to about 5%, except beside narrow peaks and in dips. Those at the Fermi level are averaged over about 0.1 eV, so beside a steep edge they take in its tail.", "The rest of the states lies in shells that aren't named, such as most elements' outer s, or in no orbital, as between the atoms. Most metals' empty p shells aren't projected on, so their neighbours' counts and shares take in part of that weight.", "The d shell of Sc is wide enough to take in part of the neighbours' states, so its weight in the filled states and at the Fermi level can be too high.", "The remaining notes are on the crystal's structure and ground state.", "r²SCAN puts the magnetic metals Cr, Fe and Co too low in energy beside many of their compounds, so one that has been made can seem unstable, most of all where that element is among its competing phases.", "r²SCAN can give a metal moments that are too large, or that the real one lacks, and can choose the wrong order."], "values": {"filled_shells": {"Sc 3d": {"electrons_per_atom": 1.9, "centre_eV": -1.95, "lower_mark_eV": -5.6, "upper_mark_eV": -0.3}, "Fe 3d": {"electrons_per_atom": 6.7, "centre_eV": -2.21, "lower_mark_eV": -4.7, "upper_mark_eV": -0.5}, "Ni 3d": {"electrons_per_atom": 8.9, "centre_eV": -1.61, "lower_mark_eV": -2.3, "upper_mark_eV": -0.8}, "C 2p": {"electrons_per_atom": 3.5, "centre_eV": -3.48, "lower_mark_eV": -5.3, "upper_mark_eV": -1.3}}, "states_at_the_fermi_level_per_eV_per_atom": 0.65, "mean_states_per_eV_per_atom_in_ranges_from_the_fermi_level": {"−1.5 to 0 eV": 1.12, "−0.3 to 0 eV": 0.83, "0 to 0.3 eV": 0.45, "0 to 1.5 eV": 0.52}, "shares_at_the_fermi_level_percent": {"Sc 3d": 36, "Fe 3d": 20, "Ni 3d": 18, "C 2p": 5, "the rest": 20}, "states_at_the_fermi_level_per_eV_per_atom_of_its_element": {"Sc 3d": 0.59, "Fe 3d": 0.66, "Ni 3d": 0.58, "C 2p": 0.17}}, "structure": {"cell": {"a": 4.511, "c": 3.604}, "sites": [["Sc", "2e", 0, 0.5, 0.5], ["Fe", "1a", 0, 0, 0], ["Ni", "1c", 0.5, 0.5, 0], ["C", "1b", 0, 0, 0.5]], "relaxed_in": "r²SCAN", "starting_structure": "a calculated one from the Alexandria database"}, "ground_state": {"method": "r²SCAN", "program": "our DFT code", "energy_above_hull_meV_per_atom": 153, "magnetic_order": "antiferromagnetic"}, "notes_on_the_results": {"notes": ["Within 1.5 eV of the Fermi level the density of states, per eV and atom and averaged over about 0.1 eV, is highest (2.56) at the lower end of that range. Within 1.5 eV of the Fermi level it is lowest (0.37) at +0.50 eV."]}, "run_times": {"this_property": ["Our DFT code, r²SCAN single point with density of states (10 atoms, 320 k-points, 2,025-point k-mesh for the density of states, spin-polarised): 17 s on 16 vCPUs (AMD EPYC)."]}}